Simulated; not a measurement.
{"formula": "CuCrO2", "space_group": "R-3m", "property": "the optical frequencies, with the atoms that move in each", "method": {"name": "lattice dynamics at Γ, starting from the crystal as relaxed in r²SCAN+D3", "program": "our DFT code", "run_in": "r²SCAN+D3", "as_run": ["Our DFT code calculated the vibrations at Γ from displacements in r²SCAN+D3, for the relaxed crystal, in its magnetic order and averaged over that order's domains."], "in_general": "The harmonic frequencies at the zone centre of the primitive cell are calculated in the ground state's own method and magnetic order, for a metal or an insulator. They leave out the longitudinal shift, anharmonicity and the rest of the zone, so they can't show that a crystal is stable. Against 15 or more crystals' measurements, r²SCAN's and HSE06's highest frequency was typically 2 or 3% off, more if soft. Our DFT code gives the force constants, or VASP the forces on displaced atoms, from which our own scripts take them. The scripts impose the crystal's symmetry and the acoustic sum rule, and find the modes."}, "notes": ["Our DFT code calculated the vibrations at Γ from displacements in r²SCAN+D3, for the relaxed crystal, in its magnetic order and averaged over that order's domains."], "values": {"lowest_optical_vibration_at_Γ_in_cm⁻¹": 143, "highest_vibration_at_Γ_without_the_longitudinal_shift_in_cm⁻¹": 708}, "structure": {"cell": {"a": 2.943, "c": 17.115}, "sites": [["Cu", "3a", 0, 0, 0], ["Cr", "3b", 0, 0, 0.5], ["O", "6c", 0, 0, 0.1071]], "relaxed_in": "r²SCAN+D3", "starting_structure": "a measured one from the Crystallography Open Database"}, "notes_on_the_results": {"notes": ["Optical vibrations at Γ in cm⁻¹, each with the element that has the largest share of its kinetic energy: 143 (×2, 56% Cu), 384 (53% Cr), 460 (×2, 100% O), 510 (×2, 67% O), 699 (78% O), 708 (100% O). In a polar crystal these are the transverse frequencies.", "Each element's frequency in cm⁻¹, if one of its atoms moved in every primitive cell, all in step, with the other atoms held, as a root mean square over sites and directions: Cu 218, Cr 326 and O 526. That leaves out the forces between an atom and its own copies, the nearest 2.9 Å away, so an atom that moved alone could be far faster. The root mean square of all the frequencies at Γ, with the three acoustic ones as zero, is 420 cm⁻¹."]}, "run_times": {"this_calculation": ["Our DFT code, r²SCAN+D3 finite-difference Γ-point phonons with their ground state (16 atoms, 90 k-points, spin-polarised): 10 min on 16 vCPUs (AMD EPYC)."]}}